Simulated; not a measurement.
{"title": "The residual resistivity of TiN (rock salt) with B on sites of N, 12.0 for each 100 of all its sites, which is 24% of its N sites", "composition, at.%": {"Ti": 50.0, "N": 38.0, "B": 12.0}, "the perfect crystal": "TiN (rock salt), Fm-3m (225)", "series": ["The residual resistivity of TiN (rock salt) with B on sites of N", "The residual resistivity of TiN (rock salt) with defects, about 12 for each 100 of all the crystal's sites", "The residual resistivity of nitrides with B on sites of N, about 12 for each 100 of all the crystal's sites"], "method": "The Kubo–Greenwood formula, summed by our own script on the levels and velocities of plane-wave PAW DFT in VASP 6.6.1, in r²SCAN, PBEsol and LDA, all on structures that PBEsol relaxed at 520 eV on 2×2×2 k-points. Each method has one self-consistent run on each cell, on 8 other inequivalent k-points, at 400 eV, with a Gaussian smearing of 0.1 eV and the PBE PAW datasets B, N and Ti_pv. The runs have no spin, and no moments were tried. A periodic cell conducts perfectly by itself, so each one's conductivity, as a mean over directions, was summed with an added scattering rate η of 0.1 to 0.5 eV (a Lorentzian's half width), and fitted to 1/(ρ + aη) + cη. The result is the cells' mean ρ, and the extrapolation is our own. The atoms are at rest, so it leaves out phonons, as well as grain boundaries, surfaces, spin–orbit coupling and localisation beyond the cell.", "structures found by": "Three supercells of different shapes each had 104 Ti and 104 N sites. In each, 25 random N atoms were replaced by B. Each cell was shaken and relaxed on the learned potential PET-MAD, and PBEsol then relaxed its atoms and its cell. The disorder is frozen in, and wasn't annealed. We didn't calculate whether the crystal would hold so much, or would hold it in this form, so a real film may instead have other defects, clusters or a second phase.", "our tests": "We compared about 680 of our results with about 3 defects for each 100 sites, in PBEsol, with the dilute limit by another method and program, which they needn't match exactly. In hosts with ample carriers, about 530 defects with no spin gave a median of 0.99 times that limit, with four fifths between 0.78 and 1.22 times, and all between 0.3 and 2.5. Another 70 weak scatterers, whose limit is under 5 µΩ·cm, gave 0.8 to 2.3 times, and 34 that were run with spin 0.2 to 1.9. In semimetals and other hosts with few carriers, 46 gave 0.1 to 3.3 times. That leaves out the cases that we call unresolved and ten whose guests lay in another place, and no larger amount was compared. The functionals share these errors, so their spread is no bound on them.", "lab check": "This method narrowly passed its lab check on crystals. r²SCAN (or PBEsol, for three with moments) was off by a factor of 1.32 on average, where our limit for passing is 1.35, against the measured residual resistivities of 21 crystals with 2 to 26% of vacancies or solutes. It gave 0.6 to 1.3 times the measured value, but 3.5 times for one nitride whose perfect crystal is unstable. It put in the right order all ten pairs that differ only in amount, and whose measured values differ by over 20%. None had interstitials or exchanged atoms, and none was of NiAl, TiN, Ru, Mo, Rh or Ir.", "results": {"r²SCAN": {"the residual resistivity, in µΩ·cm": 26.9, "the same from each cell alone, µΩ·cm": [24.5, 30.5, 25.7], "the same from η of 0.2 to 0.6 eV, µΩ·cm": 28.9, "the same for the perfect crystal, which should give zero, µΩ·cm": 0.2, "states at the Fermi level, per eV and atom": 0.34, "the perfect crystal's states there": 0.41}, "PBEsol": {"the residual resistivity, in µΩ·cm": 30.5, "the same from each cell alone, µΩ·cm": [27.2, 33.9, 30.3], "the same from η of 0.2 to 0.6 eV, µΩ·cm": 32.8, "the same for the perfect crystal, which should give zero, µΩ·cm": 0.2, "states at the Fermi level, per eV and atom": 0.35, "the perfect crystal's states there": 0.42}, "LDA": {"the residual resistivity, in µΩ·cm": 30.9, "the same from each cell alone, µΩ·cm": [27.4, 34.3, 31.0], "the same from η of 0.2 to 0.6 eV, µΩ·cm": 33.2, "the same for the perfect crystal, which should give zero, µΩ·cm": 0.2, "states at the Fermi level, per eV and atom": 0.36, "the perfect crystal's states there": 0.42}}, "the methods' range, as % of their mean": 14, "the resistivity over the number of defects for each 100 of all the sites, µΩ·cm": {"r²SCAN": 2.2, "PBEsol": 2.5, "LDA": 2.6}, "each element's rough share of the states at the Fermi level within the atoms' spheres, in r²SCAN, %": {"Ti": 86, "N": 10, "B": 4}, "the relaxed cells, in PBEsol": {"density, g/cm³": 5.23, "the perfect crystal's density, g/cm³": 5.51, "swelling over the perfect crystal with as many sites, % by volume (unsure by 0.5 points or more)": 4.0, "the largest principal strain of any cell against the perfect crystal, at equal volumes, % (unsure by up to 2 points)": 0.1, "rms move of the atoms from their sites, Å": 0.04, "shortest and typical distance from an atom of the first element to the nearest of the second, Å": {"B–B": [2.99, 3.01], "B–N": [2.98, 3.01], "B–Ti": [2.12, 2.14], "N–N": [2.94, 2.98], "N–Ti": [2.08, 2.11], "Ti–Ti": [2.92, 2.97]}}, "the first cell": {"vectors, Å": [[6.405, -8.53, 6.397], [-10.663, -6.394, -0.008], [4.262, -6.403, -10.662]], "atoms, Å": [["B", 8.54, -12.82, -2.15], ["B", 0.02, -17.08, -2.14], ["B", 0.01, -14.93, -4.25], ["B", 6.39, -10.67, -2.16], ["B", -2.13, -14.91, -2.13], ["B", -2.11, -17.06, -0.02], ["B", 2.15, -8.54, -4.26], ["B", 4.26, -6.4, -4.26], ["B", 0.0, -12.79, -2.13], ["B", 4.25, -10.67, 0.0], ["B", 4.26, -12.78, 2.13], ["B", 6.42, -10.66, 2.15], ["B", -2.14, -8.53, -4.27], ["B", 0.0, -8.53, -2.13], ["B", -6.39, -10.66, -2.14], ["B", 2.12, -10.66, 2.12], ["B", -0.01, -4.26, -2.13], ["B", 6.4, -17.05, -4.26], ["B", 8.53, -14.94, -4.26], ["B", -4.25, -6.41, 0.0], ["B", -8.53, -6.4, -0.01], ["B", -4.26, -8.54, 2.12], ["B", -2.13, -14.92, -6.42], ["B", -2.12, -12.8, -8.54], ["B", 0.01, -10.65, -8.53], ["N", -2.15, -17.07, -4.33], ["N", -2.14, -8.51, -8.55], ["N", 6.38, -14.94, -2.12], ["N", 2.15, -10.68, -6.4], ["N", 4.26, -8.55, -6.41], ["N", -4.28, -12.78, -6.38], ["N", 2.16, -12.81, -4.28], ["N", 4.26, -10.7, -4.3], ["N", -4.28, -14.92, -4.29], ["N", 2.17, -14.93, -2.13], ["N", 4.26, -12.83, -2.17], ["N", -4.25, -8.54, -6.4], ["N", 4.27, -14.95, -0.02], ["N", 6.4, -12.84, -0.03], ["N", -2.14, -10.64, -6.39], ["N", 0.0, -8.52, -6.41], ["N", 2.13, -6.42, -6.38], ["N", -6.37, -10.69, -6.41], ["N", -2.14, -12.78, -4.27], ["N", 0.0, -10.66, -4.27], ["N", -4.25, -10.66, -4.28], ["N", 2.12, -10.68, -2.15], ["N", 4.26, -8.54, -2.12], ["N", -4.28, -12.77, -2.12], ["N", 0.03, -14.91, 0.04], ["N", 2.12, -12.82, -0.02], ["N", -4.27, -14.89, 0.01], ["N", -4.28, -6.41, -4.28], ["N", -2.12, -14.89, 2.13], ["N", -0.01, -6.41, -4.28], ["N", 2.15, -4.27, -4.26], ["N", -6.39, -8.5, -4.25], ["N", -2.14, -10.65, -2.12], ["N", 2.13, -6.4, -2.1], ["N", -2.14, -12.76, 0.02], ["N", -0.02, -10.66, 0.01], ["N", 2.14, -8.51, 0.02], ["N", 4.27, -6.39, 0.03], ["N", -4.26, -10.69, -0.01], ["N", -0.03, -12.79, 2.15], ["N", 4.27, -8.49, 2.13], ["N", -4.26, -12.79, 2.12], ["N", -6.41, -6.37, -2.17], ["N", 2.11, -12.8, 4.24], ["N", 4.27, -10.65, 4.29], ["N", -4.26, -14.89, 4.25], ["N", -4.28, -8.53, -2.15], ["N", -2.14, -6.39, -2.12], ["N", -8.52, -8.52, -2.13], ["N", -2.12, -8.54, 0.02], ["N", 0.02, -6.4, 0.02], ["N", 2.14, -4.29, 0.01], ["N", -6.41, -8.54, -0.04], ["N", -2.14, -10.67, 2.13], ["N", 0.01, -8.52, 2.15], ["N", 2.14, -6.38, 2.13], ["N", -6.4, -10.69, 2.12], ["N", -2.13, -12.78, 4.25], ["N", -0.02, -10.66, 4.26], ["N", 2.13, -8.51, 4.25], ["N", 4.27, -6.4, 4.24], ["N", 0.01, -17.09, -6.43], ["N", -6.42, -4.24, -0.03], ["N", 0.01, -19.21, -4.3], ["N", -2.11, -4.29, 0.01], ["N", 0.02, -2.14, 0.03], ["N", -2.08, -6.4, 2.14], ["N", 0.02, -4.27, 2.15], ["N", -4.3, -14.95, -8.54], ["N", 2.17, -14.93, -6.4], ["N", 4.27, -12.8, -6.4], ["N", 6.39, -10.67, -6.42], ["N", 2.14, -17.06, -4.29], ["N", 4.26, -14.92, -4.27], ["N", 6.38, -12.79, -4.3], ["N", 2.16, -8.56, -8.52], ["N", 4.26, -6.44, -8.52], ["N", -4.26, -10.66, -8.53], ["N", 0.04, -12.78, -6.39], ["Ti", 6.39, -12.8, -6.42], ["Ti", 2.14, -19.17, -4.28], ["Ti", 4.25, -17.06, -4.29], ["Ti", 6.37, -14.89, -4.28], ["Ti", 8.53, -12.78, -4.32], ["Ti", 0.08, -12.8, -8.47], ["Ti", 2.15, -10.68, -8.52], ["Ti", 4.26, -8.55, -8.52], ["Ti", -2.13, -17.07, -6.42], ["Ti", 0.06, -14.94, -6.39], ["Ti", 2.15, -12.81, -6.4], ["Ti", 4.27, -10.67, -6.4], ["Ti", 0.0, -17.1, -4.32], ["Ti", 2.14, -14.94, -4.26], ["Ti", 4.27, -12.8, -4.3], ["Ti", 6.4, -10.67, -4.3], ["Ti", 0.04, -19.24, -2.15], ["Ti", 2.15, -17.07, -2.14], ["Ti", 4.27, -14.93, -2.15], ["Ti", 6.37, -12.83, -2.14], ["Ti", -4.28, -12.8, -8.49], ["Ti", -2.16, -10.64, -8.55], ["Ti", 0.01, -8.51, -8.5], ["Ti", 2.12, -6.44, -8.49], ["Ti", -4.27, -14.93, -6.42], ["Ti", -2.12, -12.75, -6.39], ["Ti", 0.01, -10.65, -6.39], ["Ti", 2.13, -8.56, -6.41], ["Ti", 4.26, -6.41, -6.4], ["Ti", -2.18, -14.91, -4.28], ["Ti", 0.01, -12.76, -4.31], ["Ti", 2.12, -10.69, -4.27], ["Ti", 4.3, -8.57, -4.27], ["Ti", -2.13, -17.06, -2.23], ["Ti", 0.08, -14.93, -2.06], ["Ti", 2.15, -12.8, -2.13], ["Ti", 4.23, -10.67, -2.17], ["Ti", 0.04, -17.07, 0.02], ["Ti", 2.15, -14.94, -0.01], ["Ti", 4.26, -12.84, -0.04], ["Ti", 6.4, -10.66, -0.01], ["Ti", -4.26, -10.66, -6.4], ["Ti", -2.13, -8.54, -6.42], ["Ti", 0.0, -6.41, -6.4], ["Ti", 2.14, -4.3, -6.38], ["Ti", -4.25, -12.79, -4.27], ["Ti", -2.13, -10.68, -4.26], ["Ti", 0.01, -8.53, -4.32], ["Ti", 2.1, -6.37, -4.25], ["Ti", -4.3, -14.88, -2.13], ["Ti", -2.18, -12.75, -2.11], ["Ti", -0.01, -10.67, -2.14], ["Ti", 2.16, -8.53, -2.09], ["Ti", 4.25, -6.43, -2.09], ["Ti", -2.13, -14.89, 0.02], ["Ti", 0.0, -12.78, 0.02], ["Ti", 2.09, -10.66, -0.05], ["Ti", 4.27, -8.53, 0.0], ["Ti", -2.09, -17.06, 2.16], ["Ti", 0.01, -14.91, 2.13], ["Ti", 2.1, -12.83, 2.13], ["Ti", 4.27, -10.59, 2.2], ["Ti", -6.4, -10.64, -4.31], ["Ti", -4.27, -8.54, -4.27], ["Ti", -2.14, -6.38, -4.26], ["Ti", 0.04, -4.31, -4.33], ["Ti", -4.25, -10.66, -2.14], ["Ti", -2.17, -8.52, -2.08], ["Ti", 0.0, -6.39, -2.13], ["Ti", 2.13, -4.27, -2.12], ["Ti", -4.26, -12.79, 0.0], ["Ti", -2.14, -10.65, 0.0], ["Ti", 0.0, -8.53, 0.02], ["Ti", 2.14, -6.4, 0.01], ["Ti", -4.26, -14.91, 2.13], ["Ti", -2.14, -12.78, 2.13], ["Ti", -0.01, -10.66, 2.13], ["Ti", 2.14, -8.5, 2.13], ["Ti", 4.26, -6.4, 2.13], ["Ti", -2.13, -14.92, 4.25], ["Ti", -0.01, -12.76, 4.28], ["Ti", 2.13, -10.64, 4.26], ["Ti", 4.26, -8.53, 4.26], ["Ti", -6.4, -8.51, -2.13], ["Ti", -4.26, -6.4, -2.16], ["Ti", -2.18, -4.26, -2.1], ["Ti", 0.01, -2.08, -2.09], ["Ti", -6.39, -10.66, 0.0], ["Ti", -4.26, -8.57, -0.04], ["Ti", -2.1, -6.41, 0.0], ["Ti", 0.0, -4.27, 0.02], ["Ti", -4.28, -10.67, 2.12], ["Ti", -2.11, -8.54, 2.13], ["Ti", 0.02, -6.4, 2.15], ["Ti", 2.15, -4.27, 2.12], ["Ti", -4.26, -12.79, 4.25], ["Ti", -2.13, -10.65, 4.26], ["Ti", 0.01, -8.54, 4.27], ["Ti", -8.53, -8.56, -0.01], ["Ti", -6.39, -6.4, -0.05], ["Ti", -4.27, -4.27, -0.05], ["Ti", -2.09, -2.17, 0.0], ["Ti", 6.4, -8.53, 6.4], ["Ti", -6.45, -8.57, 2.06]]}, "run_times": ["relaxations with the learned potential PET-MAD, and not DFT, 4 runs (208 atoms): 18 to 31 s each on 4 vCPUs (AMD EPYC).", "PBEsol relaxation, in VASP, 4 runs (208 atoms): 1,105 to 2,149 s each on 32 vCPUs (AMD EPYC, Intel Xeon).", "r²SCAN single point with optical matrix elements, in VASP, 6 runs (208 atoms): 1,868 to 2,946 s each on 32 vCPUs (AMD EPYC, Intel Xeon).", "PBEsol single point with optical matrix elements, in VASP, 6 runs (208 atoms): 1,617 to 2,740 s each on 32 vCPUs (AMD EPYC).", "LDA single point with optical matrix elements, in VASP, 6 runs (208 atoms): 1,426 to 2,075 s each on 32 vCPUs (AMD EPYC, Intel Xeon)."]}